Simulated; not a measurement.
{"property": "energy of a planar fault", "host": "SiC", "host_structure": "4H", "fault": "single Shockley stacking fault (3,1) on (0 0 0 1)", "condition": "10×10²⁰ free electrons per cm³", "series": ["The single Shockley stacking fault (3,1) on (0 0 0 1) in 4H-SiC, by free carriers"], "definition": "The energy is the excess over the perfect crystal, for each unit of the fault's area. The fault's numbers are Zhdanov's, counted towards the Si face. A negative energy means that the faulted crystal lies below the perfect one. The carriers have a uniform background of opposite charge in place of dopants, in the neutral crystal's lattice. The smearing weakens their binding, and a deep level can draw only on the carriers of this short cell.", "method": "r²SCAN, with plane waves and PAW, in a periodic cell of 40 atoms with no vacuum, and one fault in its 50 Å. The stacking defines the structure, so none was searched for. The atoms and the cell relaxed along the normal, keeping the threefold symmetry. The plane waves faded out smoothly about a cutoff of 390 eV, with Gaussian smearing of 0.1 eV, and energies are taken to zero width. It was relaxed on 17×17×1 (generalised) k-points, and its energy is on 33×33×3 (generalised). The DFT code's search for lower electronic states ran on each final structure, and included magnetic ones. HSE06, PBEsol and LDA repeated it as single points on r²SCAN's structures, at 390, 390 and 390 eV. The structures were scaled by 1.000 for PBEsol and 0.994 for LDA, which brings the pure host to that functional's own volume. HSE06 took the coarser mesh, and its energies add r²SCAN's change from that to the finer one. There is no spin–orbit coupling, and no vibration or temperature. Neighbours are listed out to 2.30 Å, or to 1.22 times the nearest one's distance if that is more.", "known_errors": "Against measured intrinsic, I2 and single Shockley faults in 20 semiconductors, the median error was 10% (6 mJ/m²) in r²SCAN, 11% in HSE06, 18% in PBEsol and 29% in LDA. r²SCAN missed by a factor of 1.7 to 4.6 in ZnO, where it was low, and in GaN, InN, BeO, ZnS and ZnSe, where it was high. Other stackings' energies weren't checked. Cells half as long again moved 14 faults' energies by 1.2 mJ/m² (0.5%) on average, and at most by 9 (2.5%). The effect of strain or of carriers hasn't been checked against measurements.", "fault_energy_mJ_per_m2": {"r2SCAN": -38.6, "HSE06": -44.4, "PBEsol": -33.4, "LDA": -34.0}, "agreement": "The methods agree on the sign. They span 11, or 29% of their mean size.", "at_the_fault_r2SCAN": {"energy_for_each_cell_of_the_plane_meV": -19.8, "area_of_that_cell_ang2": 8.2, "on_the_coarser_mesh_mJ_per_m2": -37.1, "expansion_along_the_normal_ang": -0.004, "layers_by_cubic_or_hexagonal_stacking": "hchchchchcchhchchchc", "nearest_inequivalent_atoms": [{"element": "C", "height_ang": -4.09, "stacking": "hexagonal", "neighbours_ang": "4 Si at 1.886", "bader_charge_e": -2.9}, {"element": "Si", "height_ang": -3.46, "stacking": "cubic", "neighbours_ang": "4 C at 1.885", "bader_charge_e": 2.89}, {"element": "C", "height_ang": -1.58, "stacking": "cubic", "neighbours_ang": "4 Si at 1.883", "bader_charge_e": -2.92}, {"element": "Si", "height_ang": -0.96, "stacking": "cubic", "neighbours_ang": "3 C at 1.883, 1 C at 1.890", "bader_charge_e": 2.88}, {"element": "C", "height_ang": 0.94, "stacking": "cubic", "neighbours_ang": "3 Si at 1.882, 1 Si at 1.890", "bader_charge_e": -2.92}, {"element": "Si", "height_ang": 1.55, "stacking": "hexagonal", "neighbours_ang": "3 C at 1.882, 1 C at 1.903", "bader_charge_e": 2.88}, {"element": "C", "height_ang": 3.46, "stacking": "hexagonal", "neighbours_ang": "3 Si at 1.883, 1 Si at 1.903", "bader_charge_e": -2.9}, {"element": "Si", "height_ang": 4.08, "stacking": "hexagonal", "neighbours_ang": "3 C at 1.883, 1 C at 1.899", "bader_charge_e": 2.89}]}, "perfect_crystal_r2SCAN": {"space_group": "P6_3mc (186)", "unstrained_cell_to_which_the_indices_refer": {"a_ang": 3.078, "b_ang": 3.078, "c_ang": 10.076, "alpha": 90.0, "beta": 90.0, "gamma": 120.0}, "bulk_modulus_at_fixed_shape_and_sites_GPa": 227, "unstrained_gap_eV": 2.61, "atoms": [{"element": "C", "neighbours_ang": "3 Si at 1.884, 1 Si at 1.895", "bader_charge_e": -2.9}, {"element": "Si", "neighbours_ang": "4 C at 1.885", "bader_charge_e": 2.89}, {"element": "C", "neighbours_ang": "4 Si at 1.886", "bader_charge_e": -2.91}, {"element": "Si", "neighbours_ang": "3 C at 1.885, 1 C at 1.895", "bader_charge_e": 2.88}]}, "structure_r2SCAN": {"space_group": "R3m (160)", "cell_ang": [[3.078, 0.0, 0.0], [1.539, 2.665, 0.0], [-1.539, -0.888, 50.378]], "atoms_ang": ["Si 0.000 0.000 0.002", "C 0.000 0.000 1.897", "Si 1.539 0.888 2.522", "C 1.539 0.888 4.410", "Si 3.078 1.777 5.040", "C 3.078 1.777 6.935", "Si 1.539 0.888 7.560", "C 1.539 0.888 9.448", "Si 0.000 0.000 10.078", "C 0.000 0.000 11.973", "Si 1.539 0.888 12.598", "C 1.539 0.888 14.486", "Si 3.078 1.777 15.117", "C 3.078 1.777 17.010", "Si 1.539 0.888 17.638", "C 1.539 0.888 19.523", "Si 0.000 0.000 20.161", "C 0.000 0.000 22.049", "Si 1.539 0.888 22.682", "C 1.539 0.888 24.564", "Si 3.078 1.777 25.187", "C 3.078 1.777 27.077", "Si 0.000 0.000 27.696", "C 0.000 0.000 29.600", "Si 3.078 1.777 30.224", "C 3.078 1.777 32.123", "Si 0.000 0.000 32.746", "C 0.000 0.000 34.636", "Si 1.539 0.888 35.265", "C 1.539 0.888 37.161", "Si 0.000 0.000 37.786", "C 0.000 0.000 39.674", "Si 3.078 1.777 40.304", "C 3.078 1.777 42.198", "Si 0.000 0.000 42.824", "C 0.000 0.000 44.712", "Si 1.539 0.888 45.342", "C 1.539 0.888 47.237", "Si 0.000 0.000 47.862", "C 0.000 0.000 49.750"]}, "notes_on_the_results": {"doubts": ["In HSE06 the DFT code warned of excitonic_instability. That is a numerical caution on a cell with little or no gap, and not a finding."]}, "run_times": ["r²SCAN relaxation of the perfect crystal, in the DFT code (8 atoms): 12 s on 8 vCPUs (AMD EPYC).", "r²SCAN relaxation of a fault, with single points of it and of the perfect crystal, in the DFT code (40 atoms): 272 s on 16 vCPUs (AMD EPYC).", "HSE06 single points on r²SCAN's structures, in the DFT code (40 atoms): 33 s on one H200.", "PBEsol search for the perfect crystal's volume, in the DFT code (8 atoms): 4 s on 8 vCPUs (AMD EPYC).", "PBEsol single points on r²SCAN's structures, in the DFT code (40 atoms): 166 s on 16 vCPUs (AMD EPYC).", "LDA search for the perfect crystal's volume, in the DFT code (8 atoms): 5 s on 8 vCPUs (AMD EPYC).", "LDA single points on r²SCAN's structures, in the DFT code (40 atoms): 139 s on 16 vCPUs (AMD EPYC)."]}